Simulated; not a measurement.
{"formula": "Cs5Au4F", "space_group": "I4", "property": "electric field gradients and quadrupole couplings", "method": {"name": "r²SCAN", "program": "dft", "known_error": "These runs use's own PAW data, which differ from the ground state's."}, "notes": ["The gradients are for atoms at rest. Vzz is the tensor's principal value of largest size. A coupling is the size of eQVzz/h, for the isotope's tabulated quadrupole moment Q (Stone, IAEA, INDC(NDS)-0833, 2021). A site's number counts its element's sites in the structure's order.", "Spin–orbit coupling is left out, which can move the gradients at and beside Au. In our tests it moved some heavy elements' by next to nothing, and Bi's in Bi₂Se₃ by over half.", "The remaining notes are on the crystal's structure and ground state.", "In an intermetallic compound, boride, carbide or silicide of a transition metal, the gap in r²SCAN can be too wide as well as too narrow."], "caution": "Some of these results are doubtful; see the notes after them.", "values": {"sites": {"Cs1": {"Vzz_1e21_V_per_m2": 0.53, "asymmetry": 0.0, "isotope": "133Cs", "quadrupole_coupling_size_MHz": 0.044, "highest_NQR_line_MHz": 0.009}, "Cs2": {"Vzz_1e21_V_per_m2": -3.07, "asymmetry": 0.22, "isotope": "133Cs", "quadrupole_coupling_size_MHz": 0.255, "highest_NQR_line_MHz": 0.054}, "Au": {"Vzz_1e21_V_per_m2": -1.59, "asymmetry": 0.87, "Vzz_axis": "at 46° to its shortest bond (to Cs)", "isotope": "197Au", "quadrupole_coupling_size_MHz": 21.0, "highest_NQR_line_MHz": 11.8}, "F": {"Vzz_1e21_V_per_m2": -0.069, "asymmetry": 0.0}}}, "structure": {"cell": {"a": 10.978, "c": 7.171}, "sites": [["Cs", "2a", 0, 0, 0], ["Cs", "8c", 0.0909, 0.2629, 0.4468], ["Au", "8c", 0.0846, 0.3064, 0.9447], ["F", "2a", 0, 0, 0.4025]], "relaxed_in": "r²SCAN", "starting_structure": "a calculated one from the Alexandria database"}, "ground_state": {"method": "r²SCAN", "program": "dft", "energy_above_hull_meV_per_atom": 79, "magnetic_order": "none"}, "notes_on_the_results": {"notes": ["By Löwdin's projections in the DFT code, Au's d orbitals hold 9.83 electrons, and dxy + dx²−y² − (dxz + dyz)/2 − dz² is −0.01, with z along the axis of Vzz. These counts move charge from anions to cations, so they compare only between sites with like neighbours, and to about 0.03 electron. A positive imbalance makes Vzz more positive, but uneven p orbitals, which aren't counted, often outweigh it.", "The gradient at Au is less sure than the known error says. Those of linear gold(I) were 11 to 38% too small, and those of square-planar gold(III) up to 1.9 mm/s off, most of all where the measured one is near zero.", "Where the asymmetry is near 1, Vzz's sign and axis say little."]}, "run_times": {"this_property": ["r²SCAN single point with electric field gradients (10 atoms, 96 k-points): 30 s on 4 vCPUs (Intel Xeon).", "r²SCAN single point (10 atoms, 96 k-points): 35 s on 4 vCPUs (Intel Xeon).", "Together these used 4.3 vCPU-minutes."]}}